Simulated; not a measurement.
{"formula": "C8H10CuNS", "space_group": "R3", "property": "spin–orbit splittings at the band edges", "method": {"name": "r²SCAN with spin–orbit coupling", "program": "dft", "known_error": "In our tests on 11 semiconductors with no atom heavier than tellurium, r²SCAN's split-off energies were typically 5% under the measured ones (in Carrier and Wei, arXiv:cond-mat/0403409), while its gaps are usually too narrow, and its spin splittings have had only one test against measurement (Sakano et al., arXiv:1205.3005)."}, "notes": ["The bands, and so the gap, were made self-consistent with spin–orbit coupling, with no atom moved.", "Coordinates of k are in the reciprocal axes of the conventional cell.", "The remaining notes are on the crystal's structure and ground state.", "r²SCAN+rVV10 puts Cu's and Ag's filled d levels too high, so such a compound's gap is typically 0.6 to 1.1 eV too narrow, and can close."], "structure": {"cell": {"a": 18.023, "c": 6.561}, "sites": [["N", "9b", 0.0087, 0.158, -0.0009], ["H", "9b", -0.005, 0.0695, 0.7726], ["H", "9b", 0.017, 0.7533, 0.6503], ["H", "9b", 0.0366, 0.1751, 0.6788], ["H", "9b", 0.0421, 0.266, 0.1823], ["H", "9b", 0.0589, 0.5498, 0.0468], ["H", "9b", 0.0441, 0.4356, 0.5826], ["H", "9b", 0.0469, 0.8973, 0.8285], ["H", "9b", 0.0669, 0.5295, 0.719], ["H", "9b", 0.0667, 0.6928, 0.922], ["H", "9b", 0.1276, 0.3947, 0.3821], ["Cu", "9b", 0.0284, 0.0934, 0.2496], ["C", "9b", 0.0106, 0.5277, 0.165], ["C", "9b", 0.0166, 0.5842, 0.3171], ["C", "9b", 0.0372, 0.1369, 0.808], ["C", "9b", 0.0627, 0.2506, 0.0398], ["C", "9b", 0.1103, 0.7322, 0.8029], ["C", "9b", 0.1665, 0.3897, 0.5016], ["C", "9b", 0.1982, 0.4506, 0.657], ["C", "9b", 0.1951, 0.7499, 0.8094], ["S", "9b", 0.1487, 0.1046, 0.3504]], "relaxed_in": "r²SCAN+rVV10", "starting_structure": "a measured one from the Crystallography Open Database"}, "values": {"r²SCAN_gap_without_the_coupling_eV": 2.31, "r²SCAN_gap_with_the_coupling_eV": 2.28, "valence_top_at": "near k = (0.92, 0.08, 0.08)", "conduction_bottom_at": "zone-boundary point k = (0, 1, 0.5)", "valence_spin_splitting_meV": 45, "valence_spin_splitting_coefficient_α_eV_Å": 0.2, "conduction_spin_splitting_meV": 0, "conduction_spin_splitting_coefficient_α_eV_Å": "under 0.05"}, "ground_state": {"method": "r²SCAN+rVV10", "program": "dft", "energy_above_hull_meV_per_atom": 170, "magnetic_order": "none"}, "notes_on_the_results": {"notes": ["Without the coupling, neither edge is a threefold level that lies clear of the other bands, so no split-off energy is given.", "Spins at the valence edge: the band's two branches lie 45 meV apart. The edge lies 0.186 Å⁻¹ from the zone-boundary point k = (0.5, 0.5, 0), where time reversal makes them meet, and 20 meV higher than the band there. Near that point they part by 2αk, with a linear coefficient α of 0.20 eV Å roughly along [0 0 1] and next to nothing across it. The edge's offset is partly in a direction with less splitting, and parts the levels only as 0.127 Å⁻¹ would at the largest α. The spins keep mostly to one axis, along [0 0 1]. Their component along it makes up 100% of their squared length, with each direction of k weighted by its splitting squared. Rashba's pattern makes up 5% of the spins' squared length, with the same weights.", "Spins at the conduction edge: the band's two branches lie within 1 meV of each other. Near the zone-boundary point k = (0, 1, 0.5) they have no splitting that is linear in k, or one with a coefficient under 0.05 eV Å.", "The remaining notes are on the crystal's structure and ground state.", "Its volume ends 6% smaller than in the measured structure from which it began. The calculation leaves out thermal and zero-point expansion."]}, "run_times": {"this_property": ["r²SCAN single point, 2 runs (63 atoms): 13 s (16 k-points) and 16 s (56 k-points) on 16 vCPUs.", "r²SCAN single point with band energies, 3 runs (63 atoms, 16 k-points): from 27 s (bands at 19 k-points) to 47 s (bands at 36 k-points) on 16 vCPUs (Intel Xeon), summing to 1.9 min.", "r²SCAN+SOC single point with band energies (63 atoms, 16 k-points, with a search for the band edges over many further k-points): 2.5 min on 16 vCPUs (Intel Xeon).", "Together these used 79 vCPU-minutes."]}}